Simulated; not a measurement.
{"formula": "BiSbO4", "space_group": "C2/c", "property": "electric field gradients and quadrupole couplings", "method": {"name": "r²SCAN", "program": "dft", "known_error": "In our tests on 74 crystals, 83 quadrupole couplings of various elements lay typically 10% from the measured ones, and within 25% four times in five, though small ones can be far off."}, "notes": ["The gradients are for atoms at rest. Vzz is the tensor's principal value of largest size. A coupling is the size of eQVzz/h, for the isotope's tabulated quadrupole moment Q (Stone, IAEA, INDC(NDS)-0833, 2021, and for Bi arXiv:2503.19488). A site's number counts its element's sites in the structure's order. The gradients are calculated with harder PAW data than usual, which can change the gradients at elements other than Bi by about a tenth.", "Spin–orbit coupling is left out, which can move the gradients at and beside Bi and Sb. In our tests it moved some heavy elements' by next to nothing, and Bi's in Bi₂Se₃ by over half.", "The remaining notes are on the crystal's structure and ground state.", "A crystal with this formula and space group has been made, but this one began from another, predicted structure, and needn't have the same arrangement of atoms.", "With spin–orbit coupling a gap in r²SCAN is usually too narrow, so it needn't be nearer the real one than the gap without."], "caution": "Some of these results are doubtful; see the notes after them.", "structure": {"cell": {"a": 7.124, "b": 11.054, "c": 5.034, "beta": 125.39}, "sites": [["Bi", "4e", 0, 0.1526, 0.25], ["Sb", "4e", 0, 0.5849, 0.25], ["O", "8f", 0.152, 0.2899, 0.6612], ["O", "8f", 0.2064, 0.462, 0.2172]], "relaxed_in": "r²SCAN", "starting_structure": "a calculated one from the Alexandria database"}, "values": {"sites": {"Bi": {"Vzz_1e21_V_per_m2": 14.4, "asymmetry": 0.46, "Vzz_axis": "at 46° to its shortest bond (to O)", "isotope": "209Bi", "quadrupole_coupling_size_MHz": 147, "highest_NQR_line_MHz": 24.0}, "Sb": {"Vzz_1e21_V_per_m2": -7.84, "asymmetry": 0.65, "isotope": "121Sb", "quadrupole_coupling_size_MHz": 103, "highest_NQR_line_MHz": 28.9}, "O1": {"Vzz_1e21_V_per_m2": 9.54, "asymmetry": 0.96, "isotope": "17O", "quadrupole_coupling_size_MHz": 5.9, "highest_NQR_line_MHz": 1.57}, "O2": {"Vzz_1e21_V_per_m2": -9.1, "asymmetry": 0.72, "isotope": "17O", "quadrupole_coupling_size_MHz": 5.63, "highest_NQR_line_MHz": 1.56}}}, "ground_state": {"method": "r²SCAN", "program": "dft", "energy_above_hull_meV_per_atom": 61, "magnetic_order": "none"}, "notes_on_the_results": {"notes": ["By Löwdin's projections, Bi's p orbital along the axis of Vzz holds 0.48 electrons, and the two across it 0.52 each on average. These counts move charge from anions to cations, so they compare only between sites with like neighbours, and to about 0.03 electron. In our tests an imbalance of under 0.2 electron followed the gradient poorly.", "Where the asymmetry is near 1, Vzz's sign and axis say little.", "The remaining notes are on the crystal's structure and ground state.", "The crystal lies 61 meV per atom above another structure of this formula, a measured one (COD 1558107) in space group C2/c too but with its atoms arranged differently.", "Without spin–orbit coupling, a wide gap in r²SCAN of an oxide of Bi is typically within about 10% of the measured edge of absorption."]}, "run_times": {"this_property": ["r²SCAN single point with electric field gradients (12 atoms, 240 k-points, 800 eV cutoff): 29 s on 4 vCPUs (AMD EPYC).", "r²SCAN single point (12 atoms, 240 k-points): 19 s on 4 vCPUs (AMD EPYC).", "Together these used 3.2 vCPU-minutes."]}}